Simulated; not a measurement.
{"material": "amorphous B₄₇N₃₀H₂₃ at 2.021 g/cm³", "family": "covalent amorphous films", "design": {"base": "B", "second": "H", "second_percent": 23, "third": "N", "third_percent": 30, "fourth": null, "fourth_percent": 0, "packing": 71}, "nominal_atomic_percent": {"B": 47.0, "H": 23.0, "N": 30.0}, "method": "One cell of this glass, which learned potentials quenched from the melt and DFT then relaxed. One cell's values scatter about the glass's. Springs hindered gas molecules from forming while it was hot, and where there is Si they also hinder any O from bonding to C or H. The density is an input. So fast a quench leaves far more dangling bonds than a real film has, and the composition may really crystallise or unmix. VASP then calculated the cells in r²SCAN+rVV10 at one k-point, without spin. A cell counts as relaxed if no force is over 0.15 eV/Å. A learned potential proposes how the ions follow a strain or a field, and directions in which it slides are pinned. That can leave one cell's modulus a fifth too high. The moduli are Voigt's averages, an upper bound. Neighbours are counted within 0.4 Å of the sum of their covalent radii but not across four-membered rings, and their means are over the atoms other than hydrogen. The mean bond length averages each kind of bond's median, and leaves out bonds to hydrogen. The formation energy is from the elements' crystals and molecules, whose runs had their own cutoff and k-meshes, with no correction. The electrons' responses are plain r²SCAN's. The spectrum is of independent electrons on a finer mesh, with the empty bands raised by HSE06's shift. The index is at 633 nm, from ε∞ in a finite field, with that spectrum's dispersion. A defect's absorption can pull a cell's index below √ε∞.", "check_against_measurements": {"summary": "Against measurements on deposited films, at their measured densities, this method's mean error, and its root-mean-square error in a change, were: Young's modulus 15% high and 31% (9 cases, and 4 with no value); index 31% high and 76% (10 cases, and 7 with no value); dielectric constant κ 4% low and 23% (13 cases, and 1 with no value). Over amorphous materials of all sorts, they were 1% high and 2% for 50 bond lengths, and 1% high and 13% for 53 coordination numbers. The index did no better than predicting no change. No formation energy or thermal conductivity was compared.", "properties": {"Young's modulus": {"bar": "missed, with an error in a change of 31%, against a bar of 22% and 143% for predicting no change", "least_change_taken_as_resolved": "37%"}, "dielectric constant κ": {"bar": "missed, with an error in a change of 23%, against a bar of 15% and 40% for predicting no change", "least_change_taken_as_resolved": "27%"}, "mean bond length": {"bar": "missed, with an error in a change of 2.7% among films, against a bar of 2% and 22% for predicting no change", "least_change_taken_as_resolved": "4%"}, "mean coordination number": {"bar": "missed, with an error in a change of 13% (15% among films), against a bar of 10% and 69% for predicting no change", "least_change_taken_as_resolved": "17%"}}, "failed": {"refractive index": "an error in a change of 76%, against a bar of 3.5% and 18% for predicting no change"}}, "atoms_in_the_cell": {"B": 56, "H": 27, "N": 35}, "density_g_per_cm3": 2.021, "youngs_modulus_gpa": 154.621, "mean_coordination": 3.648, "mean_bond_length_angstrom": 1.572, "formation_energy_ev_per_atom": -0.516, "pressure_gpa": 2.45, "bulk_modulus_gpa": 117.278, "shear_modulus_gpa": 60.386, "failures": [], "structure_from_the_learned_potential": {"cubic_cell_side_angstrom": 9.735, "positions_angstrom": {"B": [[4.122, 9.134, 2.347], [7.235, 5.528, 5.23], [0.533, 6.976, 0.055], [3.768, 4.394, 2.84], [4.425, 5.074, 8.323], [8.305, 2.346, 8.938], [0.696, 2.934, 2.912], [9.072, 6.984, 5.57], [7.925, 0.951, 0.23], [0.697, 0.413, 3.539], [1.522, 4.314, 9.267], [6.69, 7.285, 0.042], [0.035, 8.211, 8.587], [8.872, 6.703, 8.686], [1.879, 4.994, 3.811], [0.341, 2.428, 8.48], [7.106, 9.551, 8.803], [4.878, 7.736, 8.632], [4.561, 2.524, 8.153], [7.34, 3.214, 4.684], [5.421, 9.058, 4.482], [1.161, 8.217, 7.265], [3.209, 6.667, 2.536], [8.259, 0.955, 7.666], [0.413, 0.128, 7.922], [0.773, 2.415, 1.248], [9.65, 6.978, 7.166], [7.428, 7.693, 3.889], [6.759, 7.702, 6.344], [6.931, 1.424, 8.638], [5.514, 5.792, 1.544], [9.52, 8.212, 4.58], [8.826, 9.579, 8.939], [2.232, 7.635, 8.505], [3.094, 4.81, 9.344], [0.412, 5.633, 8.385], [3.728, 1.955, 2.623], [4.246, 1.099, 0.424], [7.397, 4.863, 9.681], [2.118, 1.585, 6.665], [5.568, 8.193, 2.215], [5.866, 3.952, 6.596], [9.08, 5.069, 3.663], [9.523, 8.27, 2.24], [1.544, 9.204, 5.907], [9.21, 5.816, 2.093], [0.779, 0.706, 1.07], [1.882, 6.075, 9.166], [7.293, 2.219, 2.426], [9.106, 4.288, 7.944], [3.364, 0.616, 4.676], [3.62, 3.462, 0.555], [3.053, 3.02, 4.791], [6.458, 3.651, 2.012], [1.623, 6.476, 7.378], [6.129, 6.378, 7.139]], "H": [[4.487, 1.609, 7.383], [8.38, 1.018, 6.48], [2.284, 5.95, 6.536], [0.671, 2.046, 4.781], [5.896, 0.422, 4.597], [3.286, 7.912, 0.827], [7.928, 0.214, 2.25], [6.072, 1.987, 5.803], [9.557, 6.005, 4.854], [0.256, 3.333, 7.576], [9.162, 4.9, 1.321], [2.516, 4.063, 8.377], [3.511, 9.269, 8.845], [5.79, 3.853, 3.002], [2.075, 3.72, 6.48], [1.313, 6.934, 3.256], [6.447, 0.499, 1.629], [6.061, 2.21, 8.551], [3.443, 8.325, 4.235], [4.802, 0.278, 9.547], [4.635, 7.693, 5.899], [8.783, 4.422, 6.804], [5.124, 9.077, 6.578], [7.787, 1.198, 4.181], [2.124, 8.371, 1.892], [7.466, 8.583, 6.716], [1.466, 0.23, 0.223]], "N": [[7.401, 0.885, 1.682], [2.416, 2.861, 6.069], [3.087, 8.022, 1.835], [6.402, 2.939, 5.743], [8.103, 3.851, 8.967], [7.536, 6.963, 5.156], [6.184, 8.408, 8.974], [8.651, 8.212, 3.396], [0.784, 9.201, 4.674], [5.988, 7.105, 1.291], [6.354, 4.66, 1.037], [2.648, 0.443, 5.91], [4.015, 2.349, 9.505], [0.713, 1.81, 3.798], [5.05, 6.354, 8.098], [7.856, 4.536, 4.409], [4.895, 3.865, 7.661], [2.133, 6.376, 3.428], [5.374, 8.397, 5.863], [7.637, 2.113, 3.777], [3.666, 3.259, 1.981], [6.15, 8.172, 3.483], [0.915, 3.105, 0.009], [3.936, 0.811, 1.797], [3.543, 8.261, 8.748], [1.161, 1.346, 7.737], [3.113, 4.296, 4.136], [6.357, 5.247, 6.307], [0.637, 4.281, 3.592], [7.615, 6.286, 9.302], [9.726, 7.047, 1.495], [0.504, 9.561, 2.219], [3.589, 1.881, 4.077], [4.245, 5.681, 2.299], [3.919, 9.18, 3.941]]}}, "structure_relaxed_by_dft": {"cubic_cell_side_angstrom": 9.735, "positions_angstrom": {"B": [[4.091, 9.117, 2.313], [7.238, 5.527, 5.231], [0.553, 6.937, 0.053], [3.778, 4.383, 2.829], [4.485, 5.065, 8.382], [8.254, 2.486, 9.004], [0.668, 2.847, 2.816], [9.055, 7.019, 5.582], [8.086, 1.018, 0.508], [0.764, 0.306, 3.369], [1.517, 4.383, 9.203], [6.745, 7.269, 0.104], [0.002, 8.239, 8.577], [8.901, 6.717, 8.694], [1.834, 4.931, 3.759], [0.373, 2.449, 8.363], [7.126, 9.536, 8.921], [4.965, 7.73, 8.642], [4.571, 2.521, 8.174], [7.41, 3.19, 4.757], [5.363, 9.001, 4.49], [1.147, 8.29, 7.255], [3.173, 6.632, 2.488], [8.591, 1.242, 7.911], [0.525, 0.147, 8.064], [0.576, 2.487, 1.102], [9.578, 7.091, 7.173], [7.392, 7.666, 3.873], [6.704, 7.713, 6.31], [7.038, 1.394, 8.807], [5.536, 5.787, 1.586], [9.523, 8.171, 4.517], [8.945, 9.621, 9.119], [2.356, 7.673, 8.407], [3.107, 4.809, 9.322], [0.469, 5.678, 8.391], [3.718, 1.951, 2.6], [4.187, 1.082, 0.402], [7.433, 4.9, 0.03], [2.182, 1.555, 6.649], [5.531, 8.186, 2.205], [5.951, 3.93, 6.667], [9.019, 4.956, 3.537], [9.432, 8.211, 2.179], [1.562, 9.174, 5.806], [9.193, 5.765, 2.041], [0.037, 0.653, 0.896], [1.934, 6.149, 9.106], [7.245, 2.186, 2.532], [9.137, 4.386, 7.949], [3.384, 0.618, 4.63], [3.552, 3.449, 0.534], [3.103, 3.013, 4.774], [6.451, 3.631, 2.092], [1.599, 6.564, 7.341], [6.178, 6.379, 7.173]], "H": [[4.676, 1.583, 7.431], [8.655, 1.226, 6.713], [2.219, 6.036, 6.458], [0.929, 1.939, 4.625], [5.824, 0.356, 4.76], [3.29, 7.907, 0.797], [7.578, 0.104, 2.42], [6.24, 1.942, 5.958], [9.632, 6.047, 5.042], [0.219, 3.356, 7.474], [9.168, 4.834, 1.275], [2.533, 4.095, 8.354], [3.635, 9.321, 8.649], [5.723, 3.827, 3.048], [2.118, 3.687, 6.479], [1.253, 6.861, 3.151], [6.269, 0.59, 1.551], [6.18, 2.22, 8.855], [3.369, 8.331, 4.188], [4.818, 0.288, 9.557], [4.648, 7.378, 5.656], [8.786, 4.555, 6.82], [4.81, 8.75, 6.508], [7.866, 1.174, 4.249], [2.084, 8.341, 1.82], [7.307, 8.709, 6.622], [1.091, 1.232, 0.581]], "N": [[7.234, 0.845, 1.796], [2.47, 2.834, 6.062], [3.052, 7.993, 1.793], [6.535, 2.905, 5.858], [8.137, 3.913, 8.98], [7.498, 6.964, 5.148], [6.266, 8.403, 9.044], [8.622, 8.128, 3.354], [0.882, 9.089, 4.514], [6.003, 7.099, 1.318], [6.394, 4.651, 1.106], [2.645, 0.42, 5.849], [3.933, 2.318, 9.471], [0.851, 1.708, 3.639], [5.138, 6.332, 8.183], [7.849, 4.523, 4.383], [4.968, 3.843, 7.725], [2.073, 6.309, 3.332], [5.259, 8.192, 5.78], [7.7, 2.09, 3.843], [3.634, 3.253, 1.959], [6.135, 8.203, 3.462], [0.879, 3.161, 9.647], [3.871, 0.791, 1.767], [3.651, 8.307, 8.622], [1.279, 1.35, 7.778], [3.092, 4.284, 4.119], [6.403, 5.233, 6.342], [0.598, 4.187, 3.522], [7.674, 6.291, 9.379], [9.719, 6.991, 1.463], [0.361, 9.522, 2.066], [3.662, 1.885, 4.061], [4.245, 5.674, 2.297], [3.89, 9.162, 3.9]]}}, "run_times": ["melt and quenches on learned NEPs in LAMMPS, and an anneal on PET-MAD-S 1.6, 6 runs (118 to 120 atoms): 6,393 to 8,726 s each on 4 vCPUs (AMD EPYC).", "r²SCAN+rVV10 relaxation in VASP, 6 runs (118 to 120 atoms): 464 to 936 s each on 16 vCPUs (AMD EPYC, Intel Xeon).", "r²SCAN response to a field in VASP, 4 runs (118 to 120 atoms): 754 to 1,521 s each on 16 vCPUs (AMD EPYC, Intel Xeon).", "r²SCAN+rVV10 force constants in VASP, 4 runs (118 to 120 atoms): 390 to 801 s each on 16 vCPUs (AMD EPYC, Intel Xeon).", "r²SCAN+rVV10 elastic constants in VASP, 6 runs (118 to 120 atoms): 579 to 1,251 s each on 16 vCPUs (AMD EPYC, Intel Xeon).", "HSE06 levels in VASP, 4 runs (118 to 120 atoms): 62 to 80 s each on 16 vCPUs (AMD EPYC).", "r²SCAN optical spectrum in VASP, 4 runs (118 to 120 atoms): 195 to 422 s each on 16 vCPUs (AMD EPYC, Intel Xeon).", "r²SCAN response to a field in VASP (again, by damped steps, as the Born charges had missed their sum rule) (120 atoms): 2,111 s on 16 vCPUs (Intel Xeon)."]}